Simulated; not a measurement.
{"formula": "AgCuCl4", "space_group": "C2/c", "property": "orbital make-up of the electronic states", "method": {"name": "r²SCAN+U+rVV10 (U = 3 eV on Cu), with Löwdin's projections of the states", "program": "our DFT code", "known_error": "In our tests on eleven compounds of Cr to Ni, VASP's U, which acts on other orbitals than our DFT code's, gave the d states 1 to 9 points more of the valence edge, in one made the lowest empty state another band's, and moved the d states' centre up by up to 0.4 eV and the anion's p down by up to 0.6 in the five where those were compared, while another choice of orbitals often changes a share by 10 to 60% of itself."}, "notes": ["Our DFT code projects the states on free atoms' orbitals, made orthogonal by Löwdin's method, and our own script averages over energy, so counts and shares are approximate.", "A shell's centre is the mean energy of the middle 80% of its filled states, over all its element's atoms, and its marks are the means around their 10% and 90% points. Its count includes its share of the bonds, so a formally empty shell has one too.", "Energies are from the valence-band top, and states are counted down to −12 eV, or −17 for Cl 3p. A shell may have gaps between its marks, so its centre is a mean and needn't be a level. Weight in a distant band can pull a mark far out, and the centre too.", "The U lowers the filled states of the shell that it acts on and raises the empty ones, so these figures depend on its size.", "The shares of the highest filled and the lowest empty state are means over any states that are degenerate with them. Those within 0.3 eV can differ, since a flatter band nearby can outweigh that state.", "The rest of the states lies in shells that aren't named, such as most elements' outer s, or in no orbital, as between the atoms. Most metals' empty p shells aren't projected on, so their neighbours' counts and shares take in part of that weight.", "The remaining notes are on the crystal's structure and ground state.", "r²SCAN+U+rVV10 can choose the wrong magnetic order, or give one to a crystal that really has none.", "Where Cu is beyond divalent, the gap and the moments can be false: r²SCAN with a U gave both to LaCuO₃, whose films are paramagnetic metals (Wang et al., arXiv:2504.07369, 2025)."], "caution": "The crystal's structure or ground state is in some doubt; see the notes after the results.", "structure": {"cell": {"a": 6.873, "b": 13.485, "c": 6.924, "beta": 120.45}, "sites": [["Ag", "4e", 0, 0.1762, 0.25], ["Cu", "4e", 0, 0.6788, 0.25], ["Cl", "8f", 0.2384, 0.1995, 0.7564], ["Cl", "8f", 0.2316, 0.4404, 0.7517]], "relaxed_in": "r²SCAN+U+rVV10 (U = 3 eV on Cu)", "starting_structure": "a calculated one from the Alexandria database"}, "values": {"filled_shells": {"Ag 4d": {"electrons_per_atom": 9.5, "centre_eV": -3.33, "lower_mark_eV": -4.9, "upper_mark_eV": -1.4}, "Cu 3d": {"electrons_per_atom": 9.3, "centre_eV": -3.85, "lower_mark_eV": -5.5, "upper_mark_eV": -2.1}, "Cl 3p": {"electrons_per_atom": 5.5, "centre_eV": -2.62, "lower_mark_eV": -4.9, "upper_mark_eV": -0.9}}, "shares_within_0.3_eV_of_the_valence_band_top_percent": {"Cl 3p": 69, "Ag 4d": 29, "Cu 3d": 1, "the rest": 2}, "shares_within_0.3_eV_of_the_conduction_band_bottom_percent": {"Cl 3p": 63, "Ag 4d": 33, "Cu 3d": 2, "the rest": 2}, "shares_of_the_highest_filled_state_percent": {"Cl 3p": 71, "Ag 4d": 27, "the rest": 1}, "shares_of_the_lowest_empty_state_percent": {"Cl 3p": 61, "Ag 4d": 35, "Cu 3d": 2, "the rest": 2}}, "ground_state": {"method": "r²SCAN+U+rVV10", "program": "our DFT code", "energy_above_hull_meV_per_atom": 8, "magnetic_order": "antiferromagnetic"}, "notes_on_the_results": {"notes": ["The remaining notes are on the crystal's structure and ground state.", "In its magnetic order, a distortion strains the crystal by up to 0.3% and shifts atoms by up to 0.01 Å, which is averaged out in the structure that is given.", "The electrons with a U may settle in several states, and this is the lowest that a search found in this cell.", "The crystal has moments on Ag, which has no U, and in our tests on such compounds the gap in r²SCAN+U+rVV10 was typically a third of HSE06's."]}, "run_times": {"this_property": ["Our DFT code, r²SCAN+U+rVV10 single point with density of states (24 atoms, 60 k-points, 360-point k-mesh for the density of states, spin-polarised): 78 s on 16 vCPUs (AMD EPYC)."]}}